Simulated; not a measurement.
{"formula": "Cs2KVI6", "space_group": "C2/m", "property": "band gap", "method": {"name": "HSE06, without phonons or spin–orbit coupling, but for the values that name the coupling", "program": "dft", "known_error": "In our tests on 44 magnetic insulators of 3d metals, HSE06 missed the measured gap, mostly an edge of absorption, by 0.7 eV on average, and was usually too wide."}, "notes": ["The least direct gap is taken within one spin.", "HSE06 can hold up moments and open a false gap in a compound that is really a metal, as many with one d electron or a mixed valence are.", "That is with the moments along c, and is only an estimate, since a magnet's band edges may be other states in the two methods.", "Coordinates of k are in the reciprocal axes of the conventional cell.", "The remaining notes are on the crystal's structure and ground state.", "r²SCAN+U+rVV10 can choose the wrong magnetic order, or give one to a crystal that really has none.", "With a U, an order of the d orbitals can distort a crystal far more than it really does."], "caution": "The crystal's structure or ground state is in some doubt; see the notes after the results.", "values": {"band_gap_eV": 1.95, "gap_type": "between opposite spins", "valence_top_at": "zone-boundary point k = (1, 0, 0)", "conduction_bottom_at": "Γ", "least_direct_gap_eV": 1.96, "least_direct_gap_at": "Γ", "band_gap_with_spin_orbit_eV": 1.83, "sizes_of_the_largest_moments_within_atomic_spheres_μB": {"V": 1.97}}, "structure": {"cell": {"a": 14.52, "b": 8.322, "c": 8.79, "beta": 124.53}, "sites": [["Cs", "4i", 0.2464, 0, 0.7476], ["K", "2a", 0, 0, 0], ["V", "2d", 0, 0.5, 0.5], ["I", "4i", 0.2742, 0, 0.2111], ["I", "8j", 0.0376, 0.2641, 0.3168]], "relaxed_in": "r²SCAN+U+rVV10 (U = 1 eV on V)", "starting_structure": "a calculated one from the Alexandria database"}, "ground_state": {"method": "r²SCAN+U+rVV10", "program": "dft", "energy_above_hull_meV_per_atom": 41, "band_gap_eV": 1.05, "band_gap_with_spin_orbit_eV": 0.93, "magnetic_order": "ferromagnetic", "kind_of_order_is_decided_in_this_method": false}, "notes_on_the_results": {"notes": ["The valence top is in the minority spin, and the conduction bottom in the other.", "The gap with spin–orbit coupling is HSE06's, less the 0.12 eV that the coupling takes from the gap in r²SCAN+U+rVV10 on this structure.", "The remaining notes are on the crystal's structure and ground state.", "The crystal's relaxation moved far from the starting structure.", "The crystal's relaxation began in space group Fm-3m with 10 atoms in the primitive cell, and didn't keep that symmetry.", "The magnetic order is undecided, since the lowest states are too close to rank with confidence. The spins lie 8.3 Å or more apart and hardly couple, so they would be paramagnetic at all but the lowest temperatures."]}, "run_times": {"this_property": ["HSE06 single point with band energies (10 atoms, 16 k-points, bands at 4 k-points, spin-polarised): 77 s on 16 vCPUs (Intel Xeon)."]}}